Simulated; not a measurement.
{"formula": "HfAu2Zn3", "space_group": "P6/mmm", "property": "optical response and colour of a metal", "method": {"name": "r²SCAN", "program": "dft", "known_error": "In our tests on 21 metals, its reflectance near 633 nm missed the measured one by 4 percentage points in the median, but by 19 to 28 in copper, TiN and AuAl₂, and in an earlier test by 38 in VN."}, "notes": ["The spectrum is that of independent particles, without local fields or spin–orbit coupling. The free electrons' damping isn't calculated, but taken as 0.1 eV. The transitions between bands are smeared by 0.1 eV, and their lifetimes, which would smooth peaks and dips, are left out.", "A reflectance is a flat surface's at normal incidence, and the colour is that of its mirror reflection in daylight. They and ε are means over polarisations. The film is free-standing and has that mean ε, and the sunlight is AM1.5G. The sphere is far smaller than the wavelength, and a value for a range is a mean over photon energy. The dip is the lowest clear local minimum from 390 to 750 nm, and its place is only rough.", "r²SCAN puts the filled d bands of Au too high, so any transitions from them begin too low, in a true metal by some tenths of an eV.", "The lowest plasmon is taken as the first energy at which ε₁ rises through zero with an ε₂ under 2, or under 5 if that zero is sharp. The strongest peak of energy loss can lie far higher. Over 8 eV ε₁ often grazes zero, so the plasmon can be many eV wide, and another zero could have counted. Its energy hasn't been tested against measurement."], "values": {"unscreened_plasma_energy_of_free_electrons_eV": 4.72, "least_unscreened_plasma_energy_over_polarisations_eV": 3.85, "polarisation_of_plasmon_and_onset": "along c", "lowest_plasmon_eV": 9.68, "interband_onset_eV": null, "reflectance_percent": {"450 nm": 47, "550 nm": 50, "633 nm": 56, "650 nm": 57}, "permittivity_at_633_nm": {"ε1": -3.0, "ε2": 16}, "dip_in_reflectance": {"wavelength_nm": 420, "reflectance_percent": 44}, "interband_ε2": {"0.5 eV": 32, "0.75 eV": 35, "1 eV": 56, "1.25 eV": 34, "1.5 eV": 23, "2 eV": 15, "3 eV": 13, "5 eV": 8.9}, "plasmonic_quality_−ε1/ε2_at_633_nm": 0.19, "colour_CIELAB": {"L*": 76, "a*": 2, "b*": 4, "C*": 5}, "sunlight_absorbed_by_an_opaque_piece_percent": 40, "daylight_through_a_10_nm_film_percent": 28, "width_of_hyperbolic_range_eV": 0.0, "absorption_of_a_small_sphere_in_water_um2_per_um3": {"400 to 700 nm": 16, "700 to 1350 nm": 5.1}, "mean_interband_ε2_from_800_to_2500_nm": 37}, "structure": {"cell": {"a": 5.1, "c": 4.432}, "sites": [["Hf", "1a", 0, 0, 0], ["Au", "2c", "1/3", "2/3", 0], ["Zn", "3g", 0.5, 0, 0.5]], "relaxed_in": "r²SCAN", "starting_structure": "a calculated one from the Alexandria database"}, "ground_state": {"method": "r²SCAN", "program": "dft", "energy_above_hull_meV_per_atom": 77, "magnetic_order": "none"}, "notes_on_the_results": {"notes": ["The free electrons' plasma energy is 4.72 eV (3.8 across c and 6.1 along c). The plasmon is given for light polarised along c, where the crystal conducts best. That polarisation's ε₁ first rises through zero at 1.51 eV, but with an ε₂ of 15 that is too damped to count as a plasmon. The lowest zero that is sharp, or has little loss, is the plasmon at 9.68 eV.", "Up to 8 eV, the mean ε₂ of the transitions between bands has a local peak of 56 at 1.0 eV. For light polarised along c, the ε₂ of the transitions between bands is already over 1 at 0.3 eV, the lowest energy that is looked at, so no onset is given. A clear window, in which it stays under 1 just above the plasmon, is looked for only where the plasmon lies under 5 eV.", "At 633 nm, by axis, ε is −6.7 + 15i across c and 4.4 + 17i along c. Depending on the polarisation, it reflects 60% across c and 48% along c, a contrast of 12 points.", "The absorption of a small sphere of it in water has no strong, clear peak between 0.5 and 5 eV, but rises to 54 μm² per μm³ by 5 eV. The sphere's plasmon needs ε₁ near −3.5 and a small ε₂.", "From 1.52 eV to 2.40 eV, ε₁ is negative for one polarisation and positive for another, and that is the widest of several such stretches. But to count as hyperbolic it has to be larger in size than ε₂ in both, and no such range is 0.05 eV wide. Within that stretch it comes nearest at 2.04 eV, where ε is −5.2 + 14i across c and 6.3 + 17i along c."]}, "run_times": {"this_property": ["r²SCAN single point with independent-particle optics (6 atoms, 810 k-points, 87 bands, k·p interpolation between the k-points): 91 s on 4 vCPUs (Intel Xeon)."]}}